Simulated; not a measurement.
{"formula": "Sr2Mg2Ag15", "space_group": "R-3m", "property": "Bader charges", "method": {"name": "r²SCAN, with Bader's analysis of the density", "program": "our DFT code", "known_error": "In our tests on over 100 crystals, our DFT code's and VASP's mean charges of an element differed by 0.01 e in the median, and by about 0.3 e at most, in perchlorates, where our DFT code's match a calculation with all the electrons."}, "notes": ["Sites are numbered by element in the order of the structure's list, and are given only where an element's atoms differ by 0.05 e or more.", "A Bader charge is not an oxidation state: in a salt it's usually smaller, and in an alloy it also counts how the atoms share the space.", "Our own script averages the atoms' charges, and gives any maximum of the density on a bond between two like atoms of a non-metal or metalloid to those atoms.", "Electrons between the atoms, as in an electride, count as an atom's unless the density has a maximum there."], "structure": {"cell": {"a": 9.651, "c": 14.337}, "sites": [["Sr", "6c", 0, 0, 0.3491], ["Mg", "6c", 0, 0, 0.1021], ["Ag", "9d", 0.5, 0, 0.5], ["Ag", "18f", 0.2966, 0, 0], ["Ag", "18h", 0.1663, 0.8337, 0.1808]], "relaxed_in": "r²SCAN", "starting_structure": "a calculated one from the Alexandria database"}, "values": {"mean_charges_e": {"Sr": 1.42, "Mg": 1.36, "Ag": -0.37}, "charges_of_unlike_sites_e": {"Ag1": -0.45, "Ag2": -0.34, "Ag3": -0.37}, "mean_basin_volumes_Å3": {"Sr": 20.1, "Mg": 8.8, "Ag": 21.8}}, "ground_state": {"method": "r²SCAN", "program": "our DFT code", "energy_above_hull_meV_per_atom": 35, "magnetic_order": "none"}, "run_times": {"this_property": ["Our DFT code, r²SCAN single point with Bader charges (19 atoms, 256 k-points): 23 s on 16 vCPUs (Intel Xeon)."]}}